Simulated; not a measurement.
{"formula": "In7GeIrO8", "space_group": "F-43m", "property": "lattice thermal conductivity", "of": {"temperature_K": 600}, "method": {"name": "the phonons' Boltzmann equation with three-phonon, four-phonon and isotope scattering, and wave-like tunnelling between branches, on forces from r²SCAN", "program": "The DFT code, phono3py 4.13 and FourPhonon 1.3, with our own scripts for the force constants", "known_error": "In our test of r²SCAN near 300 K on 7 crystals with such strongly damped phonons, it was typically a factor of 1.4 from the measured value, and mostly too low."}, "notes": ["The crystal is taken as perfectly ordered, and any mixing of its elements on one kind of site, as in a solid solution, would usually lower the conductivity, and greatly if their masses differ widely.", "The conductivity is a mean over directions, for the perfect lattice as it is at 0 K, whether or not that survives to this temperature.", "The force constants were fitted to the forces in 52 randomly displaced supercells, with Born charges found by perturbation theory with r²SCAN.", "The strongest bonds set the cubic forces' share, which says little of a loosely held atom.", "The carriers' medians are weighted by the heat that each mode carries, and that of the free path needn't be the product of the other two. These medians follow whichever modes still carry the heat, so more scattering can raise them.", "Branches are counted from the lowest at each wavevector.", "The phonons' mesh has 343 wavevectors, and a listed mode's share of the heat is that of all its equivalent wavevectors together. The modes nearest Γ also stand for the longer waves that the mesh misses, so their shares, and those of the lowest frequencies, depend on the mesh. The four-phonon rates are sampled at random, so the lifetime and share of a mode that is scattered mostly that way can be far off.", "Tunnelling between branches is in the conductivity, and is left out of the shares of the heat and of the medians.", "The grains' walls are taken to scatter every phonon.", "An element's sites are numbered in the order in which the structure lists them.", "Wavevectors q are in the reciprocal axes of the conventional cell.", "The values leave out spin–orbit coupling.", "The remaining notes are on the crystal's structure and ground state.", "The gap of an oxide of Zn, Cd, In or tetravalent Sn in r²SCAN is often half the real one."], "caution": "Some of these results are doubtful; see the notes after them.", "values": {"conductivity_W_per_m_K": 2.7, "isotopically_pure_conductivity_W_per_m_K": 2.7, "conductivity_in_100_nm_grains_W_per_m_K": 1.9, "frequency_below_which_heat_is_carried_in_100_nm_grains_cm-1": {"50%": 48, "90%": 129}, "percent_of_heat_by_the_lowest_three_branches_in_100_nm_grains": 71, "lattice_thermal_diffusivity_mm2_per_s": 1.0, "isochoric_heat_capacity_MJ_per_m3_K": 2.56, "heat_carriers": {"median_free_path_nm": 33, "median_speed_km_per_s": 2.8, "median_lifetime_ps": 13, "percent_of_heat_capacity_that_carries_half_the_heat": 0.32}, "frequency_below_which_heat_is_carried_cm-1": {"50%": 41, "90%": 110}, "percent_of_heat_by_frequency_cm-1": {"0 to 40": 29, "40 to 60": 48, "60 to 80": 7, "80 to 100": 4, "100 to 120": 4, "120 to 140": 3, "140 to 160": 1, "over 160": 5}, "percent_of_heat_by_branch": {"1": 27, "2": 29, "3": 24, "4": 0, "5": 0, "6": 3, "7 to 51": 16}, "modes_that_carry_the_most_heat": [{"branch": 3, "at": "q = (2/7, 0, 0)", "equivalent_wavevectors": 6, "frequency_cm-1": 52, "speed_km_per_s": 5.3, "lifetime_ps": 23, "percent_of_heat": 13.7}, {"branch": 1, "at": "q = (1/7, 1/7, 1/7)", "equivalent_wavevectors": 8, "frequency_cm-1": 24, "speed_km_per_s": 2.8, "lifetime_ps": 42, "percent_of_heat": 10.0}, {"branch": 2, "at": "q = (1/7, 1/7, 1/7)", "equivalent_wavevectors": 8, "frequency_cm-1": 24, "speed_km_per_s": 2.8, "lifetime_ps": 42, "percent_of_heat": 10.0}, {"branch": 3, "at": "q = (1/7, 1/7, 1/7)", "equivalent_wavevectors": 8, "frequency_cm-1": 40, "speed_km_per_s": 4.9, "lifetime_ps": 13, "percent_of_heat": 9.3}, {"branch": 2, "at": "q = (2/7, 2/7, 0)", "equivalent_wavevectors": 12, "frequency_cm-1": 41, "speed_km_per_s": 2.8, "lifetime_ps": 22, "percent_of_heat": 5.8}, {"branch": 2, "at": "q = (3/7, 1/7, 1/7)", "equivalent_wavevectors": 24, "frequency_cm-1": 41, "speed_km_per_s": 2.8, "lifetime_ps": 11, "percent_of_heat": 5.3}, {"branch": 1, "at": "q = (3/7, 1/7, 1/7)", "equivalent_wavevectors": 24, "frequency_cm-1": 37, "speed_km_per_s": 2.3, "lifetime_ps": 11, "percent_of_heat": 3.6}, {"branch": 1, "at": "q = (2/7, 2/7, 0)", "equivalent_wavevectors": 12, "frequency_cm-1": 31, "speed_km_per_s": 2.3, "lifetime_ps": 14, "percent_of_heat": 2.7}], "heat_capacity_weighted_anharmonic_linewidth_percent_of_frequency": 7.9, "cubic_forces_at_classical_thermal_displacements_percent_of_harmonic": 23, "four_phonon_percent_of_heat_carrying_phonons_scattering": 20, "tunnelling_percent_of_conductivity": 17}, "structure": {"cell": {"a": 10.162}, "sites": [["In", "4a", 0, 0, 0], ["In", "24g", 0.5007, 0.25, 0.25], ["Ge", "4b", 0.5, 0.5, 0.5], ["Ir", "4c", 0.25, 0.25, 0.25], ["O", "16e", 0.6011, 0.6011, 0.6011], ["O", "16e", 0.8796, 0.8796, 0.8796]], "relaxed_in": "r²SCAN", "starting_structure": "a calculated one from the Materials Project"}, "ground_state": {"method": "r²SCAN", "program": "dft", "energy_above_hull_meV_per_atom": 0, "magnetic_order": "none"}, "notes_on_the_results": {"notes": ["The conductivity would be 25% higher without four-phonon scattering, and unchanged in the relaxation-time approximation.", "Our own correction for the longest sound waves, which phono3py's mesh samples poorly, gives 18% of the conductivity.", "Tunnelling isn't calculated again for the mean values without four-phonon scattering, with one isotope of each element and in grains, but is held at 0.44 W/(m K).", "By the fitted force constants, the lowest optical mode at Γ is 60 cm⁻¹, with 98% of its kinetic energy on In (98% on In2); and the lowest mode of the waves that double the cell, at X, is 60 cm⁻¹, moving the atoms mostly across the wavevector, with 76% of its kinetic energy on In (58% on In2 and 17% on In1) and 18% on Ir.", "At 600 K its phonons are strongly damped. Heat then also shifts their frequencies, which is left out, and can change the value by a third or more.", "A separate calculation of its harmonic spectrum, by frozen waves, found no imaginary mode at its own wavevectors."]}, "run_times": {"this_property": ["Drawing of randomly displaced supercells: 2 s on 4 vCPUs (AMD EPYC).", "r²SCAN single point, 56 runs: from 11 s (51 atoms, 9 k-points) to 42 s (85 atoms, 2×2×2 k-mesh) on 16 vCPUs, summing to 23 min.", "r²SCAN DFPT permittivity and Born charges with their ground state (17 atoms, 5×5×5 k-mesh, further k-points of its own for the field's response): 1.9 min on 16 vCPUs (AMD EPYC).", "phono3py and FourPhonon, phonon Boltzmann transport with three-phonon scattering and randomly sampled four-phonon processes, after a fit of force constants to given forces (17 atoms, 343 three-phonon q-points): 35 s on 16 vCPUs (Intel Xeon).", "Together these used 6.8 vCPU-hours."]}}